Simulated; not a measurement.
{"formula": "Lu3B5O12", "space_group": "Pmna", "property": "Bader charges", "method": {"name": "r²SCAN, with Bader's analysis of the density", "program": "our DFT code", "known_error": "In our tests on over 100 crystals, our DFT code's and VASP's mean charges of an element differed by 0.01 e in the median, and by about 0.3 e at most, in perchlorates, where our DFT code's match a calculation with all the electrons."}, "notes": ["Sites are numbered by element in the order of the structure's list, and are given only where an element's atoms differ by 0.05 e or more.", "A Bader charge is not an oxidation state: in a salt it's usually smaller, and in an alloy it also counts how the atoms share the space.", "Our own script averages the atoms' charges, and gives any maximum of the density on a bond between two like atoms of a non-metal or metalloid to those atoms.", "The remaining notes are on the crystal's structure and ground state.", "The measured crystal that matches it was made under high pressure, and may be only metastable at normal pressure.", "The gap in r²SCAN is typically 20 to 30% too narrow, by our tests."], "values": {"mean_charges_e": {"Lu": 2.25, "B": 2.43, "O": -1.58}, "charges_of_unlike_sites_e": {"O1": -1.59, "O2": -1.53, "O3": -1.53, "O4": -1.56, "O5": -1.61, "O6": -1.6, "O7": -1.55, "O8": -1.59}, "mean_basin_volumes_Å3": {"Lu": 11.3, "B": 1.2, "O": 11.7}}, "structure": {"cell": {"a": 12.728, "b": 4.573, "c": 12.424}, "sites": [["Lu", "4e", 0.1322, 0, 0], ["Lu", "8i", 0.1354, 0.0028, 0.3064], ["B", "4f", 0.3384, 0.5, 0], ["B", "4h", 0, 0.4575, 0.3736], ["B", "4h", 0, 0.4628, 0.1492], ["B", "8i", 0.2019, 0.4677, 0.8491], ["O", "4g", 0.25, 0.66, 0.25], ["O", "4h", 0, 0.2394, 0.6398], ["O", "4h", 0, 0.242, 0.0697], ["O", "4h", 0, 0.3043, 0.2613], ["O", "8i", 0.0949, 0.3396, 0.855], ["O", "8i", 0.0959, 0.335, 0.4257], ["O", "8i", 0.2041, 0.2215, 0.1517], ["O", "8i", 0.2331, 0.3087, 0.5644]], "relaxed_in": "r²SCAN", "starting_structure": "a measured one from the Crystallography Open Database"}, "ground_state": {"method": "r²SCAN", "program": "our DFT code", "energy_above_hull_meV_per_atom": 0, "magnetic_order": "none"}, "run_times": {"this_property": ["Our DFT code, r²SCAN single point with Bader charges (80 atoms, 72 k-points): 1.9 min on 16 vCPUs (Intel Xeon)."]}}